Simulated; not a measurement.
{"formula": "Nd7S6Cl9", "space_group": "P2/c", "property": "surface energy and band edges", "of": {"face": "(0 1 0)", "termination": "2 Cl, with 2 Cl at 0.15 Å and 2 Cl at 0.25 Å beneath it as cut"}, "method": {"name": "r²SCAN+rVV10 on a slab, with HSE06 for the band edges that are marked so", "program": "our DFT code", "known_error": "In our tests on ten faces, ionisation energies were on average 0.4 eV off in HSE06 and 0.8 in r²SCAN, and up to 1.1 and 1.7 too low (MgO), and seven faces' affinities 0.3 and 0.4 eV off on average, and up to 0.9 and 1.2; the surface energy is untested."}, "notes": ["The cut breaks 9.5 Nd–Cl (2.84 to 2.95 Å) bonds per nm², for the two new faces together.", "The band edges leave out the 4f levels of Nd, which may really lie in the gap and set the ionisation energy or the affinity.", "The slab is bare and stoichiometric. A learned potential (PET-OMat) chose its cut and starting positions, from which r²SCAN+rVV10 relaxed it, with its middle held. A reconstruction may have been missed.", "The remaining notes are on the crystal's structure and ground state.", "Nd is calculated as trivalent, with its 4f electrons held in the core, so their moment and levels are left out. Its PAW file is pslibrary's, regenerated with an added f projector that was set by agreement with VASP.", "The gap in r²SCAN+rVV10 is usually too narrow, but the 4f levels that are left out, above all Pr's and Tb's, can really lie inside a wide gap, and make the real one narrower still."], "values": {"surface_energy_J_per_m2": 0.42, "ionisation_energy_eV": 6.21, "electron_affinity_eV": 3.8, "ionisation_energy_hse06_eV": 6.54, "electron_affinity_hse06_eV": 3.56, "gap_at_face_eV": 2.41, "tensile_surface_stress_averaged_over_directions_N_per_m": 0.6, "outer_atoms_move_out_from_slab_middle_A": {"Cl": -0.08}}, "structure": {"cell": {"a": 24.327, "b": 6.672, "c": 6.964, "beta": 97.73}, "sites": [["Nd", "2e", 0, 0.2134, 0.25], ["Nd", "4g", 0.1434, 0.1959, 0.8785], ["Nd", "4g", 0.2849, 0.1961, 0.3632], ["Nd", "4g", 0.4231, 0.2186, 0.0082], ["S", "4g", 0.0715, 0.0384, 0.5752], ["S", "4g", 0.2175, 0.0556, 0.6191], ["S", "4g", 0.361, 0.0551, 0.6883], ["Cl", "2f", 0.5, 0.944, 0.25], ["Cl", "4g", 0.0598, 0.4561, 0.9424], ["Cl", "4g", 0.1895, 0.4336, 0.2318], ["Cl", "4g", 0.3207, 0.4185, 0.0345], ["Cl", "4g", 0.4442, 0.3851, 0.3864]], "relaxed_in": "r²SCAN+rVV10", "starting_structure": "a measured one from the Crystallography Open Database", "slab": {"atoms": 132, "thickness_A": 20.0, "surface_cell": {"a": 6.96, "b": 24.33, "gamma": 97.7}}}, "ground_state": {"method": "r²SCAN+rVV10", "program": "our DFT code", "energy_above_hull_meV_per_atom": 27, "magnetic_order_without_4f_moments": "none"}, "run_times": {"this_property": ["The learned potential PET-OMat, first guess at the structure, which DFT may not use (44 atoms): 11 s on 4 vCPUs (AMD EPYC).", "The learned potential PET-OMat, screening and relaxations of candidate slabs, 6 runs: from 10 s (at most 128 atoms) to 9.2 min (at most 128 atoms, 11 faces) on 16 vCPUs (AMD EPYC), summing to 27 min.", "Our DFT code, r²SCAN+rVV10 relaxation in a fixed cell, 8 runs (cell with vacuum): from 44 s (44 atoms, 9 k-points, 6 steps) to 6.7 min (220 atoms, 2 k-points, 8 steps) on 16 vCPUs, summing to 21 min.", "Our DFT code, r²SCAN+rVV10 single point, 17 runs: from 8 s (44 atoms, 9 k-points) to 2.9 min (44 atoms, 264 k-points) on 16 vCPUs (AMD EPYC), summing to 19 min.", "Our DFT code, r²SCAN+rVV10 single point (132 atoms, 24 k-points, cell with vacuum): 9.8 min on 32 vCPUs (AMD EPYC).", "Our DFT code, r²SCAN+rVV10 single point with band energies, 6 runs: from 13 s (44 atoms, 9 k-points, bands at 1 k-point) to 7.8 min (220 atoms, 3 k-points, bands at 10 k-points, cell with vacuum) on 16 vCPUs (AMD EPYC), summing to 18 min.", "Our DFT code, HSE06 single point with band energies (44 atoms, 9 k-points, bands at 4 k-points): 12 min on 32 vCPUs (Intel Xeon).", "Our DFT code, HSE06 single point (88 atoms, 2 k-points, cell with vacuum): 24 min on 32 vCPUs (Intel Xeon).", "Our DFT code, HSE06 single point (44 atoms, 4 k-points, cell with vacuum): 25 min on 16 vCPUs (AMD EPYC).", "Our DFT code, HSE06 single point, out of memory (132 atoms, 2 k-points, cell with vacuum): 10 s on 16 vCPUs (AMD EPYC).", "Together these used 54 vCPU-hours.", "These runs were for 5 cuts of its faces together."]}}